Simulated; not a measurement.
{"formula": "PdPt2", "space_group": "I4/mmm", "property": "surface energy and work function", "of": {"face": "(1 0 1)", "termination": "half a plane of Pd, with Pt at 0.90 Å beneath it as cut"}, "method": {"name": "r²SCAN on a slab", "program": "dft", "known_error": "In our r²SCAN tests, work functions were 0.2 eV too low on average and up to 0.7 (37 faces of 16 crystals), and five elements' mean surface energies within 21% of measurement; compounds' are untested."}, "notes": ["The surface stress is rough: in our test on one face of a metal, it went from 0.8 to 1.9 N/m with the mesh and the thickness.", "The moments are sizes, for each element's outermost atoms, however deep those lie. Each is within a sphere whose radius is about 0.4 of its atom's shortest bond, so a change in that bond at the face changes the value by that alone.", "The cut leaves half of one plane on each side, and a face that ends in a whole plane can have very different values.", "The slab is bare and stoichiometric. A learned potential (PET-OMat) chose its cut and starting positions, from which r²SCAN relaxed it. A reconstruction may have been missed, and no other thickness was tried.", "The values leave out spin–orbit coupling.", "The remaining notes are on the crystal's structure and ground state.", "Another structure of this formula, one from our own calculations in space group P-1, lies 12 meV per atom below the crystal."], "caution": "Some of these results are doubtful; see the notes after them.", "structure": {"cell": {"a": 2.773, "c": 11.834}, "sites": [["Pd", "2a", 0, 0, 0], ["Pt", "4e", 0, 0, 0.3337]], "relaxed_in": "r²SCAN", "starting_structure": "a calculated one from the Alexandria database", "slab": {"atoms": 24, "thickness_A": 10.8, "surface_cell": {"a": 2.77, "b": 12.15, "gamma": 90.0}}}, "values": {"surface_energy_J_per_m2": 1.87, "work_function_eV": 5.1, "tensile_surface_stress_averaged_over_directions_N_per_m": 1.7, "outer_atoms_move_out_from_slab_middle_A": {"Pd": -0.11}, "moment_within_spheres_of_topmost_atoms_μB": {"Pd": 0.0, "Pt": 0.0}, "their_moment_within_spheres_in_the_crystal_μB": {"Pd": 0.36, "Pt": 0.36}}, "ground_state": {"method": "r²SCAN", "program": "dft", "energy_above_hull_meV_per_atom": 14, "magnetic_order": "ferromagnetic"}, "notes_on_the_results": {"notes": ["The slab loses the crystal's weak moments, of up to 0.36 μB, so its energy is counted from the crystal without them. A run can lose moments even where they would lower its energy, so a slab with moments may be lower.", "The cut breaks 23.7 Pd–Pt (2.78 Å), 23.7 Pt–Pt (2.77 to 2.79 Å) and 5.9 Pd–Pd (2.77 Å) bonds per nm², for the two new faces together.", "Another cut of this face gives 1.89 J/m², as the mean of its two sides.", "The remaining notes are on the crystal's structure and ground state.", "DFT often gives a metal weak moments that the real one lacks, so this one's may not be real.", "The moments vanish in a run with spin–orbit coupling, so the magnetic order that is given may exist only without it."]}, "run_times": {"this_property": ["The learned potential PET-OMat, first guess at the structure, which DFT may not use (6 atoms): 8 s on 4 vCPUs (AMD EPYC).", "The learned potential PET-OMat, screening and relaxations of candidate slabs, 3 runs (at most 96 atoms): from 15 s (1 face) to 2.7 min (13 faces) on 16 vCPUs, summing to 3.6 min.", "r²SCAN relaxation in a fixed cell, 5 runs (spin-polarised, cell with vacuum, 4 steps): from 21 s (12 atoms, 91 k-points) to 81 s (24 atoms, 39 k-points) on 16 vCPUs (AMD EPYC), summing to 5.1 min.", "r²SCAN relaxation in a fixed cell, 2 runs (6 atoms, 169 k-points, spin-polarised, cell with vacuum, 3 steps): 32 to 34 s each on 4 vCPUs (AMD EPYC).", "r²SCAN single point, 12 runs: from 16 s (6 atoms, 2,400 k-points, spin-polarised) to 2.5 min (24 atoms, 100 k-points, spin-polarised, cell with vacuum) on 16 vCPUs, summing to 9.8 min.", "r²SCAN single point, 2 runs (6 atoms): 47 s (400 k-points, spin-polarised, cell with vacuum) and 50 s (2,500 k-points) on 4 vCPUs (AMD EPYC).", "Together these used 5.1 vCPU-hours.", "These runs were for 5 cuts of its faces together."]}}